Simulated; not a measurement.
{"formula": "CdGaPS", "space_group": "R3m", "property": "point defect", "of": {"defect": "Eu on Cd's site"}, "method": {"name": "HSE06 supercell at one k-point, with the atoms held where r²SCAN left them after a search in PBEsol, and corrected for its size", "program": "VASP 6.6.1, with our DFT code for the band gap and the permittivities, and pydefect 0.10.1 for the correction", "known_error": "Levels of a 4f shell weren't checked against measurement, but in r²SCAN Eu's lay 1.1 and 2.9 eV nearer the valence band, in two crystals, than an empirical model of spectra puts them."}, "notes": ["Charges from +1 to −1 were calculated, in a supercell of 48 atoms whose images lie 10.6 Å apart. There, at one mean-value k-point, away from Γ, VASP relaxed ten defect structures with PBEsol, and then, with r²SCAN, the best at each charge that the defect held. A relaxation stops, often at its first step in the second functional, once it is predicted to gain under 4 meV more in the first or 8 meV in the second, and that gain is counted. One that runs out of steps may have up to 50 meV left. The size correction (after Kumagai and Oba) uses a static permittivity of 10.5 to 10.6 by axis.", "Each charge's spin was set by Hund's rule.", "The remaining notes are on the crystal's structure and ground state.", "The gap in r²SCAN is typically 20 to 30% too narrow, by our tests."], "caution": "Some of these results are doubtful; see the notes after them.", "structure": {"cell": {"a": 3.949, "c": 19.997}, "sites": [["Cd", "3a", 0, 0, 0], ["Ga", "3a", 0, 0, 0.4949], ["P", "3a", 0, 0, 0.1261], ["S", "3a", 0, 0, 0.6112]], "relaxed_in": "r²SCAN", "starting_structure": "a calculated one, made by putting other elements into a structure from the Materials Project or the Crystallography Open Database and relaxing it with the learned potential PET-OMat"}, "values": {"stable_charges": null, "transition_levels": null}, "ground_state": {"method": "r²SCAN", "program": "our DFT code", "energy_above_hull_meV_per_atom": 39, "magnetic_order": "none"}, "notes_on_the_results": {"notes": ["VASP then ran HSE06 on two of the defect's structures and on the perfect cell, with the atoms held. Those are the states that were stable in r²SCAN or might become so, with any other spin that lay lowest in PBEsol but that neither of the two could hold, and the hybrid hasn't tested any other charge. The valence-band top is the perfect cell's highest level, moved by r²SCAN's step from its k-point to the true top, and the gap of 2.1 eV is HSE06's by our DFT code.", "Its levels in HSE06 aren't settled, since not every run finished soundly.", "Counting from the valence-band top, the study from r²SCAN's energies, in the same gap, has (+1/0) at 0.55 eV.", "These further numbers aren't settled. HSE06 has only a state at a charge of 0, and so no level."]}, "run_times": {"this_property": ["Our DFT code, r²SCAN single point (4 atoms, 108 k-points): 5 s on 4 vCPUs (AMD EPYC).", "Our DFT code, HSE06 single point (4 atoms, 108 k-points): 11 s on 16 vCPUs (AMD EPYC).", "Our DFT code, r²SCAN single point with band energies (4 atoms, 256 k-points, bands at 4 k-points): 8 s on 4 vCPUs (AMD EPYC).", "Our DFT code, r²SCAN DFPT Γ-point phonons, permittivity and Born charges with their ground state (4 atoms, 196 k-points, 784-point k-mesh for the density and further k-points of its own for the field's response): 95 s on 4 vCPUs (AMD EPYC).", "pydefect, finite-size charge corrections, 9 runs: 2 to 3 s each on 4 vCPUs, summing to 23 s.", "Its runs, timed or not, include those on the perfect crystal, and the semilocal search for the defect's structures."]}}